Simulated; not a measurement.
{"formula": "Sr3Te2Se", "space_group": "Immm", "property": "effective masses", "method": {"name": "r²SCAN+rVV10 without spin–orbit coupling or phonons, as the bare bands' conductivity masses, averaged over each edge's carriers at 300 K", "program": "The DFT code and BoltzTraP2 26.3.1", "known_error": "In our tests against HSE06 with spin–orbit coupling, r²SCAN's mean masses were 8% off for the electrons of 12 semiconductors and 13% off for the holes of nine, which were mostly too light."}, "notes": ["A carrier's mass is the harmonic mean over directions.", "The distance to the next band is the least at one k-point, among the states within 0.1 eV of the edge.", "Spin–orbit coupling on its heavy atoms can change the masses markedly.", "Coordinates of k are in the reciprocal axes of the conventional cell.", "The remaining notes are on the crystal's structure and ground state.", "The gap in r²SCAN+rVV10 is typically 20 to 30% too narrow, by our tests.", "With spin–orbit coupling a gap in r²SCAN+rVV10 is usually too narrow, so it needn't be nearer the real one than the gap without."], "values": {"electron_mass_mₑ": 0.38, "electron_masses_by_direction_mₑ": {"along b": 0.34, "along a": 0.39, "along c": 0.41}, "electron_density_of_states_mass_mₑ": 0.86, "effective_density_of_conduction_states_at_300_K_per_cm3": 2e+19, "conduction_bottom_at": "zone-boundary point k = (0.5, 0, 0.5)", "distance_to_the_next_conduction_band_eV": 0.48, "hole_mass_mₑ": 0.56, "hole_masses_by_direction_mₑ": {"along a": 0.32, "along c": 0.76, "along b": 1.1}, "hole_density_of_states_mass_mₑ": 0.61, "effective_density_of_valence_states_at_300_K_per_cm3": 1.2e+19, "valence_top_at": "Γ", "distance_to_the_next_valence_band_eV": 0.03}, "structure": {"cell": {"a": 4.601, "b": 6.546, "c": 13.867}, "sites": [["Sr", "2a", 0, 0, 0], ["Sr", "4i", 0, 0, 0.3438], ["Te", "4j", 0.5, 0, 0.1691], ["Se", "2d", 0.5, 0, 0.5]], "relaxed_in": "r²SCAN+rVV10", "starting_structure": "a calculated one from the Alexandria database"}, "ground_state": {"method": "r²SCAN+rVV10", "program": "dft", "energy_above_hull_meV_per_atom": 20, "magnetic_order": "none"}, "run_times": {"this_property": ["r²SCAN+rVV10 single point with band energies (6 atoms, 48 k-points, bands at 50 k-points): 11 s on 4 vCPUs (AMD EPYC).", "r²SCAN+rVV10 single point with band energies, 5 runs (6 atoms, 48 k-points): from 9 s (bands at 257 k-points) to 16 s (bands at 320 k-points) on 16 vCPUs (AMD EPYC), summing to 59 s.", "BoltzTraP2, band interpolation and Boltzmann transport (6 atoms, 5 bands, 722 irreducible k-points): 20 s on 4 vCPUs (AMD EPYC).", "Together these used 18 vCPU-minutes."]}}